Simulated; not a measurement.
{"film": "amorphous La₂Si₂O₇", "gas": "H₂S", "bond": "La–O", "reaction": "La–O + H₂S → La–SH + H–O", "method": "Plane-wave PAW DFT in VASP 6.6.1, at Γ, in fixed periodic cells with one molecule and no spin. The learned potential PET-MAD, with D3(BJ), proposed paths from each bond's roomiest sides, chose the bonds that DFT repeats, and chose the optimiser's steps. r²SCAN+rVV10 converged every minimum and saddle on its own forces at 400 eV, and relaxed down both sides of each saddle. Vibrations, and the energies that an outcome or a doubt quotes, are also at those settings. The other energies are single points at those structures, at 600 eV and with harder PAW datasets for most non-metals, in r²SCAN+rVV10, r²SCAN, rev-vdW-DF2 and PBE0-D3(BJ), of which the last three may prefer other structures. The top and the products were also tried as a triplet and with opposed spins, in r²SCAN+rVV10.", "cells": "The film is modelled by 6 periodic cells, with no surface, which were chosen from 8 for a low energy, a wide gap and few dangling bonds. First the learned potential PET-MAD-S 1.6 quenched them from the melt at a median of about 70 K/ps, with springs to keep hot anions from pairing. r²SCAN, in an earlier build of our DFT code, then aged each by keeping whichever of over 100 local disturbances lowered it, and r²SCAN+rVV10 relaxed it to zero stress. This record uses 3 of them, with their atoms relaxed again in VASP.", "atoms_in_a_cell": {"La": 20, "O": 70, "Si": 20}, "check_against_measurements": "These reactions missed our check against the literature, which is thin, and covers only H₂O and H₂ at Si–O, Ge–O, Si–Si and Si–N. With zero-point energies, r²SCAN+rVV10's lowest energies of reaction were 0.5 to 1.6 eV under four measured enthalpies, in silica, a sodium silicate and amorphous silicon, with one sign right. That mean error of 1.1 eV, or 530% of their size, misses both our first mark of 35% and the looser 0.3 eV that replaced it. Looking afterwards, we found each measured value between our lowest and typical ones, so these quickly made cells' most strained bonds are probably weaker than those that such measurements see. Only two of three measured orders were right, as H₂ came out harder to free from silicon than from its nitride. Two barriers met their mark of 25% on average, which says little: H₂'s release from silicon was 36% too high, and SiO₂'s typical barrier for H₂O matched a value that a model only extrapolates from the growth of cracks.", "known_errors": "In 14 such reactions of small molecules, all four functionals put the top too low against CCSD(T), by 0.16 to 0.23 eV on average (12 to 18%). So their agreement doesn't bound the error, and a rate may be 10³ to 10⁴ times too high at 25 °C, though tunnelling would raise the true one. Their energies of reaction were 0.03 to 0.05 eV off (4 to 8%). At 26 bonds in films, none of them a sulphide or selenide, our second DFT code agreed in r²SCAN+rVV10 to about 0.01 eV (1 to 2%). So did a 2×2×2 mesh, but for In₂O₃ and silicon's Si–Si, where it was 0.05 to 0.08 eV higher (3 to 13%). The search can miss the molecule's lowest pose near a bond, which leaves a barrier too low. The rest is by the learned potential. In a cell twice as wide, tops moved by 0.05 eV on average (3%) and products by 0.08 eV (13%), mostly down. The choice of random bonds leaves a typical value unsure by about 0.2 eV (11% of a top, and 27% of an energy of reaction), and a lowest value depends on these cells' few most strained bonds. The search is less sure in a film with a metal. In three of six such cases, twice the effort found a top or products 0.3 to 0.4 eV lower (about half the lowest values' mean size). It moved medians by up to 0.4 eV (45% of their mean size) for H₂O, and by up to 1.9 eV (160%) for HBr in Al₂O₃, so a large molecule's typical values in a dense film mean little.", "definitions": "The molecule H–Y splits across one of the film's bonds M–X, to give M–Y and X–H. Here M is La, X is O, and Y is the molecule's S. At a metal, Y usually ends among several cations, of which M is only one and needn't be the nearest, so a film's different bonds can give much the same products. Energies over the free gas include the strain of making room in a cell of fixed volume, which a surface would spare, and which can outweigh the bonds' own energies in a dense film or for a large molecule. The molecule reacts alone, inside the film. A second molecule, a surface, a charge or a radical can lower the barrier greatly. Other reactions, as where H goes to an atom that isn't bonded to M, weren't searched, and may be easier or end lower. These products too may lie lower once they have moved further apart. The top is the path's highest saddle, and the barrier counts from the lowest minimum found before it, which is usually the intact molecule near the bond or bound to M. Its way through the film to that minimum isn't included, and may be the slower step. The potential also proposed other forms of the molecule and of the products near the path's two ends, and the ways between those and the path weren't followed. The energy of reaction is that of the products' lowest form found. Where the film relaxed lower once the gas was taken away, energies count from that. Rates are for one bond, by harmonic transition-state theory, with no tunnelling or back reaction. Only the molecule, M, X and X's own H vibrate, none more softly than 60 cm⁻¹. A prefactor goes with the barrier as given, and so holds the zero-point term. The rate at 1 bar is the rate once there times the chance that a molecule is there, in equilibrium with an ideal gas, and free energies have each gas at 1 bar. The film needn't last at these temperatures.", "search": "The cells have 403 such bonds. The potential searched 24 at random, and 24 more whose tops or products were their cell's lowest in a quicker look at the rest. At the random ones it found a saddle at 12, the molecule falling apart once it was put there at 5, products that didn't last at 4, other bonds reacting too or instead at 1, the molecule splitting at another bond first at 1 and no path at 1. Those counts aren't DFT's. At each bond with a barrier the potential then tried eight more poses of the intact molecule, and any in which the film had moved far or settled was passed over. DFT relaxed the lowest if it looked likely to add at least 0.08 eV and a tenth to the barrier, beyond any lasting change of the film at the path's start. ", "summary_eV": {"the lowest top over the free gas": {"r²SCAN+rVV10": -0.48, "r²SCAN": -0.06, "rev-vdW-DF2": -0.36, "PBE0-D3(BJ)": -0.53, "note": "Of the 4 bonds studied, the molecule splits at another bond first at 1. M and X stay bonded."}, "the barrier at the bond with the lowest top": {"r²SCAN+rVV10": 0.22, "r²SCAN": 0.23, "rev-vdW-DF2": 0.22, "PBE0-D3(BJ)": 0.26, "note": "Of the 4 bonds studied, the molecule splits at another bond first at 1. M and X stay bonded."}, "the lowest energy of reaction": {"r²SCAN+rVV10": -1.21, "r²SCAN": -0.77, "rev-vdW-DF2": -0.99, "PBE0-D3(BJ)": -1.3, "note": "M and X stay bonded."}, "a typical top over the free gas": {"note": "Of the 2 typical bonds studied, the molecule splits at another bond first at 1."}, "a typical barrier": {"note": "None is given at a metal, where it would mostly measure dragging a bound molecule from another cation to a crowded bond."}, "a typical energy of reaction": {"r²SCAN+rVV10": 0.97, "r²SCAN": 1.41, "rev-vdW-DF2": 1.17, "PBE0-D3(BJ)": 0.88, "note": "It's over 2 bonds. M and X stay bonded at 2 of them."}}, "methods_agree_on": {"the sign of the lowest energy of reaction": true, "the sign of a typical energy of reaction": true, "the order of the bonds' tops": true, "the order of their energies of reaction": true}, "bonds": [{"cell": 1, "atoms_M_and_X": [19, 36], "chosen_for": "being typical", "outcome": "The path has one saddle. With the rest of the film held, the reacting atoms have no unstable vibration at the top, so their softest stands in for it, and any rate is rougher. The products' lowest form is 0.13 eV under the path's own end. M and X stay bonded in the products.", "over_the_free_gas_and_the_bare_film_eV": {"before the top": {"r²SCAN+rVV10": 0.74, "r²SCAN": 1.18, "rev-vdW-DF2": 0.85, "PBE0-D3(BJ)": 0.65}, "top": {"r²SCAN+rVV10": 1.37, "r²SCAN": 1.84, "rev-vdW-DF2": 1.54, "PBE0-D3(BJ)": 1.35}, "products": {"r²SCAN+rVV10": 1.24, "r²SCAN": 1.7, "rev-vdW-DF2": 1.4, "PBE0-D3(BJ)": 1.2}}, "barrier_eV": {"r²SCAN+rVV10": 0.64, "r²SCAN": 0.66, "rev-vdW-DF2": 0.69, "PBE0-D3(BJ)": 0.7}, "r²SCAN+rVV10": {"zero-point_energies_to_add_eV": {"before the top": 0.12, "top": 0.09, "products": 0.11}, "bare_film": {"M's_neighbours_Å": "O 2.24, O 2.42, O 2.43, O 2.53, O 2.56, O 2.73", "X's_neighbours_Å": "Si 1.62, La 2.37, La 2.43", "angles_at_X_from_M_degrees": [116, 136], "distances_Å": {"M–X": 2.43}, "Bader_charges": {"M": 2.23, "X": -1.54}, "gap_at_Γ_eV": {"r²SCAN+rVV10": 4.9, "PBE0-D3(BJ)": 6.96}}, "before the top": {"distances_Å": {"M–X": 2.53, "M–Y": 3.15, "Y–H": 1.34, "X–H": 3.02}, "Bader_charges": {"M": 2.22, "X": -1.53, "Y": 0.01, "H": 0.02}, "Y's_neighbours_Å": "H 1.33, H 1.34, La 3.15, La 3.17", "other_bonds_changed": {"made": {"La–S(Y)": 1}}, "gap_at_Γ_eV": {"r²SCAN+rVV10": 4.78, "PBE0-D3(BJ)": 6.83}}, "top": {"distances_Å": {"M–X": 2.94, "M–Y": 3.1, "Y–H": 1.79, "X–H": 1.06}, "Bader_charges": {"M": 2.18, "X": -1.48, "Y": -0.61, "H": 0.55}, "other_bonds_changed": {"made": {"La–S(Y)": 1}}, "gap_at_Γ_eV": {"r²SCAN+rVV10": 3.86, "PBE0-D3(BJ)": 5.78}}, "products": {"distances_Å": {"M–X": 2.82, "M–Y": 3.27, "Y–H": 1.84, "X–H": 1.07}, "Bader_charges": {"M": 2.19, "X": -1.48, "Y": -0.53, "H": 0.53}, "Y's_neighbours_Å": "H 1.34, La 3.17, La 3.27", "other_bonds_changed": {"made": {"La–S(Y)": 1}}, "gap_at_Γ_eV": {"r²SCAN+rVV10": 4.0, "PBE0-D3(BJ)": 5.98}}, "atoms_about_M_at_the_top_Å": "La(M) 0.00 0.00 0.00; O -1.60 -0.11 1.49; O -0.65 1.88 -1.53; O -1.12 -1.52 -1.66; O 1.12 -1.18 2.02; H(H) 1.92 -0.38 -1.71; O 0.96 2.26 0.91; O(X) 1.62 -1.33 -2.06; S(Y) 2.98 0.57 -0.63; H 2.61 1.85 -0.61; O -0.53 0.05 -3.56; O 1.36 1.75 -3.14; O 2.99 0.79 2.28; Si 3.14 -2.03 -2.06; O 3.48 -2.50 -0.58; La 0.28 -2.99 -3.27; O 4.07 -1.07 -2.95; O 2.88 -3.30 -3.07; O 1.77 -1.62 -5.03", "rates": {"25 °C": {"log10_prefactor_per_s": 13.0, "log10_rate_once_there_per_s": 2.2, "log10_rate_at_1_bar_per_s": -20.3, "its_range_over_the_methods": [-28.2, -19.9], "free_energy_of_reaction_eV": 1.83}, "400 °C": {"log10_prefactor_per_s": 12.8, "log10_rate_once_there_per_s": 8.0, "log10_rate_at_1_bar_per_s": -6.7, "its_range_over_the_methods": [-10.2, -6.5], "free_energy_of_reaction_eV": 2.48}, "900 °C": {"log10_prefactor_per_s": 12.7, "log10_rate_once_there_per_s": 10.0, "log10_rate_at_1_bar_per_s": -1.9, "its_range_over_the_methods": [-3.9, -1.8], "free_energy_of_reaction_eV": 3.29}}}, "doubts": ["Some of these results are doubtful; see the notes after them."], "notes_on_the_results": {"doubts": ["The path's stretches weren't all joined by saddles' own descents, so it may have a further hump.", "The path's own end is only 0.01 eV under its top, so the way on to the products' lowest form may pass higher."]}}, {"cell": 1, "atoms_M_and_X": [19, 41], "chosen_for": "being typical", "no_result": "r²SCAN+rVV10 gave no result here. The molecule split at another bond first."}, {"cell": 2, "atoms_M_and_X": [19, 53], "chosen_for": "being typical", "outcome": "By DFT, the molecule splits at another bond first, so only these products are given, as DFT relaxed them from the potential's. M and X stay bonded in the products.", "over_the_free_gas_and_the_bare_film_eV": {"products": {"r²SCAN+rVV10": 0.69, "r²SCAN": 1.13, "rev-vdW-DF2": 0.94, "PBE0-D3(BJ)": 0.56}}, "r²SCAN+rVV10": {"zero-point_energies_to_add_eV": {"products": 0.16}, "film_relaxed_lower_by_eV": 0.12, "bare_film": {"M's_neighbours_Å": "O 2.32, O 2.44, O 2.45, O 2.51, O 2.57, O 2.67, O 2.78, O 2.82", "X's_neighbours_Å": "Si 1.66, La 2.42, La 2.51, La 2.55", "angles_at_X_from_M_degrees": [103, 106, 118], "distances_Å": {"M–X": 2.51}, "Bader_charges": {"M": 2.25, "X": -1.53}, "gap_at_Γ_eV": {"r²SCAN+rVV10": 4.6, "PBE0-D3(BJ)": 6.69}}, "products": {"distances_Å": {"M–X": 2.65, "M–Y": 3.2, "Y–H": 3.86, "X–H": 1.0}, "Bader_charges": {"M": 2.22, "X": -1.49, "Y": -0.68, "H": 0.64}, "Y's_neighbours_Å": "H 1.34, La 2.92, La 3.10, La 3.20, La 3.49", "other_bonds_changed": {"made": {"La–O": 7, "La–S(Y)": 2}, "parted": {"La–O": 3, "La–O(X)": 1, "La(M)–O": 1}}, "gap_at_Γ_eV": {"r²SCAN+rVV10": 4.04, "PBE0-D3(BJ)": 5.94}}, "atoms_about_M_in_the_products_Å": "La(M) 0.00 0.00 0.00; O 1.49 0.02 1.78; O -0.65 2.26 -0.13; O 0.86 -1.83 -1.26; O -1.79 -0.11 1.60; O(X) -0.38 0.19 -2.61; O -0.15 -2.48 1.00; H(H) -0.43 1.19 -2.68; S(Y) 2.34 2.17 -0.18; Si -0.89 3.29 -1.33; H 1.89 3.17 -0.96; Si 0.43 -0.53 -3.94; O -1.48 2.61 -2.65; O 1.95 0.00 -3.84; O 0.44 -2.14 -3.91; La 3.79 1.05 -2.44; La -2.67 0.65 -3.76; O -0.47 -0.08 -5.19", "rates": {"25 °C": {"free_energy_of_reaction_eV": 1.34}, "400 °C": {"free_energy_of_reaction_eV": 1.98}, "900 °C": {"free_energy_of_reaction_eV": 2.8}}}}, {"cell": 3, "atoms_M_and_X": [15, 85], "chosen_for": "a low top and low products", "outcome": "The path has one saddle. The barrier counts from another minimum of the molecule's, which lies 0.19 eV under the path's start. The molecule rests on another atom than M, and the barrier includes its move from there, where it may split more easily. M and X stay bonded in the products.", "over_the_free_gas_and_the_bare_film_eV": {"before the top": {"r²SCAN+rVV10": -0.7, "r²SCAN": -0.28, "rev-vdW-DF2": -0.58, "PBE0-D3(BJ)": -0.79}, "top": {"r²SCAN+rVV10": -0.48, "r²SCAN": -0.06, "rev-vdW-DF2": -0.36, "PBE0-D3(BJ)": -0.53}, "products": {"r²SCAN+rVV10": -1.21, "r²SCAN": -0.77, "rev-vdW-DF2": -0.99, "PBE0-D3(BJ)": -1.3}}, "barrier_eV": {"r²SCAN+rVV10": 0.22, "r²SCAN": 0.23, "rev-vdW-DF2": 0.22, "PBE0-D3(BJ)": 0.26}, "r²SCAN+rVV10": {"zero-point_energies_to_add_eV": {"before the top": 0.08, "top": 0.08, "products": 0.15}, "top's_imaginary_wavenumber_with_the_rest_of_the_film_held_per_cm": 99, "bare_film": {"M's_neighbours_Å": "O 2.40, O 2.43, O 2.43, O 2.45, O 2.64, O 2.77, O 2.85, O 2.97, O 2.99", "X's_neighbours_Å": "La 2.16, La 2.29, La 2.64", "angles_at_X_from_M_degrees": [95, 138], "distances_Å": {"M–X": 2.64}, "Bader_charges": {"M": 2.23, "X": -1.31}, "gap_at_Γ_eV": {"r²SCAN+rVV10": 4.59, "PBE0-D3(BJ)": 6.68}}, "before the top": {"distances_Å": {"M–X": 2.75, "M–Y": 3.73, "Y–H": 1.38, "X–H": 3.8}, "Bader_charges": {"M": 2.23, "X": -1.3, "Y": -0.33, "H": 0.19}, "Y's_neighbours_Å": "H 1.37, H 1.38, La 3.04, La 3.22", "other_bonds_changed": {"made": {"La–S(Y)": 2}, "parted": {"La–O": 1}}, "gap_at_Γ_eV": {"r²SCAN+rVV10": 4.67, "PBE0-D3(BJ)": 6.72}}, "top": {"distances_Å": {"M–X": 2.86, "M–Y": 3.55, "Y–H": 1.35, "X–H": 2.17}, "Bader_charges": {"M": 2.22, "X": -1.3, "Y": -0.13, "H": 0.01}, "other_bonds_changed": {"made": {"La–S(Y)": 1}}, "gap_at_Γ_eV": {"r²SCAN+rVV10": 4.66, "PBE0-D3(BJ)": 6.73}}, "products": {"distances_Å": {"M–X": 3.02, "M–Y": 3.35, "Y–H": 2.88, "X–H": 0.97}, "Bader_charges": {"M": 2.22, "X": -1.32, "Y": -0.63, "H": 0.6}, "Y's_neighbours_Å": "H 1.35, La 2.97, La 3.20, La 3.35", "other_bonds_changed": {"made": {"La–S(Y)": 2}, "parted": {"La–O": 1}}, "gap_at_Γ_eV": {"r²SCAN+rVV10": 4.01, "PBE0-D3(BJ)": 5.94}}, "atoms_about_M_at_the_top_Å": "La(M) 0.00 0.00 0.00; O 0.69 -0.07 2.30; O -1.85 -0.93 -1.25; O -0.75 -2.03 1.14; O -1.29 1.84 -0.98; O 1.54 -1.16 -1.78; H(H) -1.24 2.04 1.23; O(X) -2.48 0.26 1.38; O 2.36 1.39 0.84; O 1.11 1.77 -1.99; O 1.86 -2.26 0.59; S(Y) -0.57 2.79 2.13; La -3.15 -1.77 0.71; H -1.08 3.93 1.58; La -3.39 1.62 2.83", "rates": {"25 °C": {"log10_prefactor_per_s": 12.8, "log10_rate_once_there_per_s": 9.0, "log10_rate_at_1_bar_per_s": 9.0, "its_range_over_the_methods": [4.2, 9.0], "free_energy_of_reaction_eV": -0.6}, "400 °C": {"log10_prefactor_per_s": 12.9, "log10_rate_once_there_per_s": 11.3, "log10_rate_at_1_bar_per_s": 7.5, "its_range_over_the_methods": [4.3, 7.9], "free_energy_of_reaction_eV": 0.01}, "900 °C": {"log10_prefactor_per_s": 13.0, "log10_rate_once_there_per_s": 12.0, "log10_rate_at_1_bar_per_s": 6.4, "its_range_over_the_methods": [4.6, 6.6], "free_energy_of_reaction_eV": 0.76}}}}, {"cell": 3, "atoms_M_and_X": [16, 64], "chosen_for": "a low top", "outcome": "The path has one saddle. The barrier counts from another minimum of the molecule's, which lies 0.07 eV under the path's start. That minimum was found close by in another search, which may not be among these runs. M and X stay bonded in the products.", "over_the_free_gas_and_the_bare_film_eV": {"before the top": {"r²SCAN+rVV10": -0.66, "r²SCAN": -0.24, "rev-vdW-DF2": -0.53, "PBE0-D3(BJ)": -0.73}, "top": {"r²SCAN+rVV10": -0.47, "r²SCAN": -0.04, "rev-vdW-DF2": -0.35, "PBE0-D3(BJ)": -0.51}, "products": {"r²SCAN+rVV10": -0.76, "r²SCAN": -0.33, "rev-vdW-DF2": -0.59, "PBE0-D3(BJ)": -0.88}}, "barrier_eV": {"r²SCAN+rVV10": 0.19, "r²SCAN": 0.2, "rev-vdW-DF2": 0.18, "PBE0-D3(BJ)": 0.22}, "r²SCAN+rVV10": {"zero-point_energies_to_add_eV": {"before the top": 0.09, "top": 0.01, "products": 0.14}, "top's_imaginary_wavenumber_with_the_rest_of_the_film_held_per_cm": 356, "bare_film": {"M's_neighbours_Å": "O 2.31, O 2.39, O 2.41, O 2.48, O 2.54, O 2.71, O 2.73", "X's_neighbours_Å": "Si 1.63, La 2.41, La 2.66", "angles_at_X_from_M_degrees": [97, 121], "distances_Å": {"M–X": 2.41}, "Bader_charges": {"M": 2.23, "X": -1.55}, "gap_at_Γ_eV": {"r²SCAN+rVV10": 4.59, "PBE0-D3(BJ)": 6.68}}, "before the top": {"distances_Å": {"M–X": 2.46, "M–Y": 3.24, "Y–H": 1.37, "X–H": 2.85}, "Bader_charges": {"M": 2.23, "X": -1.55, "Y": -0.21, "H": 0.12}, "Y's_neighbours_Å": "H 1.35, H 1.37, La 3.11, La 3.24, La 3.58", "other_bonds_changed": {"made": {"La–S(Y)": 1}, "parted": {"La–O": 1}}, "gap_at_Γ_eV": {"r²SCAN+rVV10": 4.64, "PBE0-D3(BJ)": 6.68}}, "top": {"distances_Å": {"M–X": 2.53, "M–Y": 3.61, "Y–H": 1.52, "X–H": 1.39}, "Bader_charges": {"M": 2.23, "X": -1.49, "Y": -0.4, "H": 0.34}, "other_bonds_changed": {"made": {"La–S(Y)": 2}}, "gap_at_Γ_eV": {"r²SCAN+rVV10": 4.65, "PBE0-D3(BJ)": 6.66}}, "products": {"distances_Å": {"M–X": 2.7, "M–Y": 3.41, "Y–H": 2.11, "X–H": 1.0}, "Bader_charges": {"M": 2.23, "X": -1.48, "Y": -0.61, "H": 0.6}, "Y's_neighbours_Å": "H 1.35, La 3.03, La 3.12, La 3.41", "other_bonds_changed": {"made": {"La–S(Y)": 2}}, "gap_at_Γ_eV": {"r²SCAN+rVV10": 4.34, "PBE0-D3(BJ)": 6.23}}, "atoms_about_M_at_the_top_Å": "La(M) 0.00 0.00 0.00; O 0.58 2.08 0.84; O -0.07 -2.30 0.55; O -2.18 -1.09 -0.36; O 2.39 -0.77 0.31; O(X) -0.15 1.48 -2.05; O -0.66 -0.11 2.53; O -2.07 1.44 1.00; H(H) -0.14 0.28 -2.75; S(Y) -0.55 -1.03 -3.41; Si -1.64 2.03 -2.53; O -2.90 1.18 -1.92; La 1.68 3.37 -1.05; O -1.63 3.58 -1.87; H -1.30 -0.31 -4.27; O -1.88 2.06 -4.13", "rates": {"25 °C": {"log10_prefactor_per_s": 13.9, "log10_rate_once_there_per_s": 10.6, "log10_rate_at_1_bar_per_s": 10.6, "its_range_over_the_methods": [5.0, 10.6], "free_energy_of_reaction_eV": -0.14}, "400 °C": {"log10_prefactor_per_s": 13.3, "log10_rate_once_there_per_s": 11.9, "log10_rate_at_1_bar_per_s": 7.9, "its_range_over_the_methods": [4.7, 8.2], "free_energy_of_reaction_eV": 0.49}, "900 °C": {"log10_prefactor_per_s": 13.2, "log10_rate_once_there_per_s": 12.3, "log10_rate_at_1_bar_per_s": 6.7, "its_range_over_the_methods": [4.8, 6.8], "free_energy_of_reaction_eV": 1.28}}}}], "run_times": ["r²SCAN+rVV10 relaxation of the film alone, in VASP, 3 runs (110 atoms): 386 to 2,572 s each on 16 vCPUs (AMD EPYC, Intel Xeon).", "a search for the reaction's paths with the learned potential PET-MAD and D3(BJ), 3 runs (113 atoms): 4,741 to 7,423 s each on 8 vCPUs (AMD EPYC, Intel Xeon).", "r²SCAN+rVV10 search for the saddle and its two sides, in VASP, with the learned potential PET-MAD choosing the steps, 5 runs (113 atoms): 3,077 to 11,041 s each on 16 vCPUs (AMD EPYC, Intel Xeon).", "r²SCAN+rVV10 relaxation of the products, in VASP, with the learned potential PET-MAD choosing the steps, 5 runs (113 atoms): 549 to 8,420 s each on 16 vCPUs (AMD EPYC, Intel Xeon).", "r²SCAN+rVV10 relaxation of the film once the gas is taken out, in VASP, with the learned potential PET-MAD choosing the steps, 5 runs (110 atoms): 602 to 1,856 s each on 16 vCPUs (AMD EPYC, Intel Xeon).", "a search for the molecule's other poses with the learned potential PET-MAD and D3(BJ), 3 runs (113 atoms): 98 to 113 s each on 4 vCPUs (AMD EPYC, Intel Xeon).", "single points in r²SCAN+rVV10, then rev-vdW-DF2, then r²SCAN, then PBE0-D3(BJ), in VASP, 14 runs (3 to 113 atoms): 213 to 8,719 s each on 16 vCPUs (AMD EPYC, Intel Xeon).", "r²SCAN+rVV10 vibrations of the reacting atoms, by finite differences, in VASP, 14 runs (110 to 113 atoms): 1,271 to 5,193 s each on 16 vCPUs (AMD EPYC, Intel Xeon).", "r²SCAN+rVV10 single points with no spin, opposed spins and as a triplet, in VASP, 7 runs (113 atoms): 1,425 to 4,029 s each on 16 vCPUs (AMD EPYC, Intel Xeon).", "r²SCAN+rVV10 relaxation of the intact molecule, in VASP, with the learned potential PET-MAD choosing the steps (113 atoms): 293 s on 16 vCPUs (AMD EPYC).", "r²SCAN+rVV10 relaxation and vibrations of the free gas, in VASP (3 atoms): 383 s on 16 vCPUs (AMD EPYC)."]}